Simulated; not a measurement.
{"formula": "Sn4AsTeSe2", "space_group": "P2/m", "property": "orbital make-up of the electronic states", "method": {"name": "r²SCAN+rVV10, with Löwdin's projections of the states", "program": "our DFT code", "known_error": "In our tests on 61 crystals, our DFT code and VASP agreed within 0.05 eV on a centre and 1 point on a share nine times in ten, but another choice of orbitals often changes a share by 10 to 60% of itself, and typically moves a centre by 0.1 eV, or by 0.3 for an early metal's d and 0.7 for a metal's p."}, "notes": ["Our DFT code projects the states on free atoms' orbitals, made orthogonal by Löwdin's method, and our own script averages over energy, so counts and shares are approximate.", "A shell's centre is the mean energy of the middle 80% of its filled states, over all its element's atoms, and its marks are the means around their 10% and 90% points. Its count includes its share of the bonds, so a formally empty shell has one too.", "Energies are from the Fermi level, and states are counted down to −17 eV. A shell may have gaps between its marks, so its centre is a mean and needn't be a level. Weight in a distant band can pull a mark far out, and the centre too.", "Densities of states are of both spins, and are converged to about 5%, except beside narrow peaks and in dips. Those at the Fermi level are averaged over about 0.1 eV, so beside a steep edge they take in its tail.", "The rest of the states lies in shells that aren't named, such as most elements' outer s, or in no orbital, as between the atoms.", "These states are calculated without spin–orbit coupling, which would split Se 4p, Sn 5p and Te 5p."], "structure": {"cell": {"a": 7.322, "b": 4.22, "c": 7.391, "beta": 109.38}, "sites": [["Sn", "2m", 0.2552, 0, 0.766], ["Sn", "2n", 0.2444, 0.5, 0.2348], ["As", "1a", 0, 0, 0], ["Te", "1f", 0, 0.5, 0.5], ["Se", "1e", 0.5, 0.5, 0], ["Se", "1g", 0.5, 0, 0.5]], "relaxed_in": "r²SCAN+rVV10", "starting_structure": "a calculated one from the Alexandria database"}, "values": {"filled_shells": {"Sn 5s": {"electrons_per_atom": 1.8, "centre_eV": -6.19, "lower_mark_eV": -9.5, "upper_mark_eV": -0.9}, "Sn 5p": {"electrons_per_atom": 1.9, "centre_eV": null, "lower_mark_eV": null, "upper_mark_eV": -1.0}, "As 4s": {"electrons_per_atom": 1.7, "centre_eV": -10.56, "lower_mark_eV": -11.7, "upper_mark_eV": -5.6}, "As 4p": {"electrons_per_atom": 3.7, "centre_eV": -2.79, "lower_mark_eV": -7.1, "upper_mark_eV": -0.6}, "Te 5s": {"electrons_per_atom": 1.7, "centre_eV": -11.69, "lower_mark_eV": -12.5, "upper_mark_eV": -7.0}, "Te 5p": {"electrons_per_atom": 4.3, "centre_eV": -3.33, "lower_mark_eV": -7.1, "upper_mark_eV": -1.0}, "Se 4p": {"electrons_per_atom": 4.5, "centre_eV": -3.28, "lower_mark_eV": -6.7, "upper_mark_eV": -1.0}}, "states_at_the_fermi_level_per_eV_per_atom": 0.33, "mean_states_per_eV_per_atom_in_ranges_from_the_fermi_level": {"−1.5 to 0 eV": 0.44, "−0.3 to 0 eV": 0.47, "0 to 0.3 eV": 0.3, "0 to 1.5 eV": 0.23}, "shares_at_the_fermi_level_percent": {"Sn 5p": 25, "Sn 5s": 23, "Se 4p": 22, "As 4p": 16, "Te 5p": 8, "As 4s": 1, "Te 5s": 1, "the rest": 4}, "states_at_the_fermi_level_per_eV_per_atom_of_its_element": {"Sn 5s": 0.15, "Sn 5p": 0.17, "As 4s": 0.021, "As 4p": 0.43, "Te 5s": 0.013, "Te 5p": 0.21, "Se 4p": 0.29}}, "ground_state": {"method": "r²SCAN+rVV10", "program": "our DFT code", "energy_above_hull_meV_per_atom": 68, "magnetic_order": "none"}, "notes_on_the_results": {"notes": ["Part of Sn 5p lies far down, among the s bands, which pull its lower mark down to −11.9 eV, and can pull its centre too, which comes out at −4.09 eV, so neither is given as a value.", "Within 1.5 eV of the Fermi level the density of states, per eV and atom and averaged over about 0.1 eV, is highest (0.71) at +1.45 eV. Within 1.5 eV of the Fermi level it is lowest (0.008) at +0.70 eV."]}, "run_times": {"this_property": ["Our DFT code, r²SCAN+rVV10 single point with density of states (8 atoms, 225 k-points, 1,600-point k-mesh for the density of states): 43 s on 16 vCPUs (AMD EPYC)."]}}